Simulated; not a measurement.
{"formula": "RhPdGe2", "space_group": "Pmc2_1", "property": "optical response and colour of a metal", "method": {"name": "r²SCAN", "program": "dft", "known_error": "In our tests on 21 metals, its reflectance near 633 nm missed the measured one by 4 percentage points in the median, but by 19 to 28 in copper, TiN and AuAl₂, and in an earlier test by 38 in VN."}, "notes": ["The spectrum is that of independent particles, without local fields or spin–orbit coupling. The free electrons' damping isn't calculated, but taken as 0.1 eV. The transitions between bands are smeared by 0.1 eV, and their lifetimes, which would smooth peaks and dips, are left out.", "A reflectance is a flat surface's at normal incidence, and the colour is that of its mirror reflection in daylight. They and ε are means over polarisations. The film is free-standing and has that mean ε, and the sunlight is AM1.5G. The sphere is far smaller than the wavelength, and a value for a range is a mean over photon energy.", "The lowest plasmon is taken as the first energy at which ε₁ rises through zero with an ε₂ under 2, or under 5 if that zero is sharp. The strongest peak of energy loss can lie far higher. Over 8 eV ε₁ often grazes zero, so the plasmon can be many eV wide, and another zero could have counted. Its energy hasn't been tested against measurement."], "structure": {"cell": {"a": 3.52, "b": 6.305, "c": 5.622}, "sites": [["Rh", "2a", 0, 0.0524, 0], ["Pd", "2b", 0.5, 0.4442, 0.0035], ["Ge", "2a", 0, 0.3175, 0.3177], ["Ge", "2b", 0.5, 0.1629, 0.6931]], "relaxed_in": "r²SCAN", "starting_structure": "a calculated one from the Open Quantum Materials Database"}, "values": {"unscreened_plasma_energy_of_free_electrons_eV": 3.65, "least_unscreened_plasma_energy_over_polarisations_eV": 2.45, "polarisation_of_plasmon_and_onset": "along a", "lowest_plasmon_eV": 18.86, "interband_onset_eV": null, "reflectance_percent": {"450 nm": 52, "550 nm": 53, "633 nm": 51, "650 nm": 51}, "permittivity_at_633_nm": {"ε1": 9.0, "ε2": 22}, "interband_ε2": {"0.5 eV": 30, "0.75 eV": 17, "1 eV": 19, "1.25 eV": 23, "1.5 eV": 23, "2 eV": 21, "3 eV": 16, "5 eV": 12}, "colour_CIELAB": {"L*": 78, "a*": -1, "b*": 0, "C*": 1}, "sunlight_absorbed_by_an_opaque_piece_percent": 47, "daylight_through_a_10_nm_film_percent": 20, "width_of_hyperbolic_range_eV": 0.0, "absorption_of_a_small_sphere_in_water_um2_per_um3": {"400 to 700 nm": 11, "700 to 1350 nm": 4.2}, "mean_interband_ε2_from_800_to_2500_nm": 21}, "ground_state": {"method": "r²SCAN", "program": "dft", "energy_above_hull_meV_per_atom": 0, "magnetic_order": "none"}, "notes_on_the_results": {"notes": ["The free electrons' plasma energy is 3.65 eV (4.9 along a, 2.5 along b and 3.1 along c). The plasmon is given for light polarised along a, where the crystal conducts best. That polarisation's ε₁ first rises through zero at 0.92 eV, but with an ε₂ of 21 that is too damped to count as a plasmon. The lowest zero that is sharp, or has little loss, is the plasmon at 18.86 eV.", "Up to 8 eV, the mean ε₂ of the transitions between bands has a local peak of 24 at 1.4 eV. For light polarised along a, the ε₂ of the transitions between bands is already over 1 at 0.3 eV, the lowest energy that is looked at, so no onset is given. A clear window, in which it stays under 1 just above the plasmon, is looked for only where the plasmon lies under 5 eV.", "At 633 nm, depending on the polarisation, it reflects 54% along a, 53% along b and 46% along c, a contrast of 7 points by the unrounded values.", "The absorption of a small sphere of it in water has no strong, clear peak between 0.5 and 5 eV, but rises to 44 μm² per μm³ by 5 eV. The sphere's plasmon needs ε₁ near −3.5 and a small ε₂.", "From 2.22 eV to 3.90 eV, ε₁ is negative for one polarisation and positive for another, and that is the widest of several such stretches. But to count as hyperbolic it has to be larger in size than ε₂ in both, and no such range is 0.05 eV wide. Within that stretch it comes nearest at 2.60 eV, where ε is −2.9 + 17i along a, −0.52 + 22i along b and 12 + 19i along c."]}, "run_times": {"this_property": ["r²SCAN single point with independent-particle optics (8 atoms, 450 k-points, 59 empty bands, k·p interpolation between the k-points): 61 min on 4 vCPUs (AMD EPYC)."]}}